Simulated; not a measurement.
{"material": "I4/mmm TiAl₃(101) on Pbcn W₂C(010)", "family": "joints between two conductors", "design": {"substrate": "W2C", "film": "TiAl3", "fit": 1}, "method": "One abrupt interface between two stoichiometric slabs in vacuum, at 0 K, with the film strained to the substrate. Indices are on the axes of each space group's standard setting. Each crystal was relaxed beforehand in r²SCAN+rVV10 in VASP. The learned potential PET-MAD ranked its faces and endings, and with D3 chose the arrangement, and but for magnetic metals and some other magnets set the film's thinning and inner displacements and each slab's far face, which DFT holds as they are. r²SCAN+rVV10 in our DFT code (PAW, 480 eV, dipole correction) relaxed up to 6 Å on each side of the interface, and the same atoms of each slab alone, for up to three pairs of endings. The values are those of the pair with the highest work of separation less the cost of its two cuts, which is the potential's less what the bare slabs gain in DFT.", "check_against_measurements": {"summary": "The works were compared with published values for 30 pairs. The 6 pairs of solid elements, whose values rest on estimated surface energies, were 0.27 J/m² off (root mean square), but the 24 of a metal on a carbide, nitride or boride, mostly measured as liquid drops and then raised by 28% (the median by which the solid metals' calculated surface energies exceed their liquids' measured surface tensions), were 1.3 J/m² too high on average, and their differences hardly beat predicting none (1.15 against 1.26 J/m²). The work functions of 41 faces, nearly all of elements, were 0.31 eV off, and 0.11 eV too low on average. Works between other compounds, and the distance, are unchecked. About a fifth of the library was added after this comparison: most of its magnets, ordered alloys and semimetals, every crystal of over 24 atoms, and those with Pr, Nd or a noble gas.", "properties": {"work of separation": {"bar": "missed, with an error in a change of 1.18 J/m², against a bar of 0.45 and 1.44 for predicting no change", "least_change_taken_as_resolved": "1.45 J/m²"}, "contact potential": {"bar": "missed, with an error in a change of 0.41 eV, against a bar of 0.30 and 0.82 for predicting no change", "least_change_taken_as_resolved": "0.45 eV"}}}, "warnings": ["Nothing tests how far the two crystals would react in time, or whether this interface could be grown. Other faces, endings or oxygen contents can give very different values."], "substrate": {"formula": "W2C", "space_group": "Pbcn", "lattice_lengths_A": [4.705, 6.063, 5.194], "face": "(010)", "cells_in_the_ending": 1, "outer_planes_before_relaxing": "W₂C, W₂C at 1.6 Å", "on_the_relaxed_bare_face": "each element's outermost atom lies at a depth of 0.0 Å for C and 0.3 Å for W", "bare_work_function_eV": 4.73}, "film": {"formula": "TiAl3", "space_group": "I4/mmm", "lattice_lengths_A": [3.816, 3.816, 8.548], "face": "(101)", "cells_in_the_ending": 1, "outer_planes_before_relaxing": "Al, Ti at 0.9 Å, Al at 1.7 Å, Al at 2.6 Å", "on_the_relaxed_bare_face": "each element's outermost atom lies at a depth of 0.0 Å for Al and 0.8 Å for Ti", "note": "The lattice lengths are the unstrained crystal's, and the bare levels the strained film's.", "bare_work_function_eV": 4.41}, "fit": "4 cells of TiAl₃(101) on 3 of W₂C(010), with [11-1] along [001], in 73.3 Å² and 136 atoms; the film is strained by +4.3% and −1.6% in the plane and +0.2% along its normal", "values": {"work_of_separation_J_per_m2": 4.82, "shortest_distance_across_A": 1.95, "contact_potential_eV": -0.31}, "standard_errors": {"work_of_separation_J_per_m2": 0.09, "contact_potential_eV": 0.13, "shortest_distance_across_A": 0.01}, "definitions": {"work_of_separation_J_per_m2": "The energy to part the interface into two relaxed slabs, with the film still strained.", "shortest_distance_across_A": "The shortest distance between an atom of the substrate and one of the film.", "contact_potential_eV": "The film's work function less the substrate's, on the bare faces that join.", "standard_errors": "Rough allowances for tied endings, a field in a slab, charge in r²SCAN's bands or a semimetal's gap on the k-mesh. They aren't statistical, and leave out the method's own error."}, "search": ["the learned potential PET-MAD, with D3's dispersion, relaxed 64 placings of 4 pairs of endings, and has a work of separation of 4.92 J/m² for this one", "W₂C ends, before relaxing and in one cell of its face, in W₂C, W₂C at 1.6 Å", "TiAl₃ ends, before relaxing and in one cell of its face, in Al, Ti at 0.9 Å, Al at 1.7 Å, Al at 2.6 Å"], "other_endings": ["in the same DFT with W₂C ending in W₂C, W₂C at 1.5 Å, which ranks 0.18 J/m² behind: contact potential −0.05 eV and work of separation 4.65 J/m², with a bare work function of 4.46 eV for W₂C and Al–C nearest across (its joined cell's furthest atom, of Ti, moved 0.71 Å)", "in the same DFT with TiAl₃ ending in Al, Al at 0.9 Å, Ti at 1.7 Å, Al at 2.6 Å, which ranks 0.65 J/m² behind: contact potential −0.67 eV and work of separation 4.18 J/m², with a bare work function of 4.06 eV for TiAl₃ and Al–C nearest across (its joined cell's furthest atom, of Al, moved 1.13 Å)", "another pair of endings ties with the first, in this ranking or in the potential's alone, so its values could have come first"], "bonding": "shortest distance across 1.95 Å (Al–C, the film's atom first); contacts within 1.17 times their covalent radii and 0.7 Å of both atoms' shortest: Al–C 4.1 per nm² at 1.95–2.06 Å, Ti–C 4.1 per nm² at 2.10–2.32 Å, Al–W 10.9 per nm² at 2.47–2.94 Å, Ti–W 5.5 per nm² at 2.61–2.90 Å", "structure": {"cell_A": [[0.0, 5.194, 0.0], [-14.114, 0.0, 0.0], [0.0, 0.0, 38.4]], "symbols": "C W W W W C C W W W W C C W W W W C C W W W W C C W W W W C C W W W W C C W W W W C C W W W W C C W W W W C C W W W W C C W W W W C C W W W W C Al Al Ti Al Al Al Ti Al Al Al Ti Al Al Al Ti Al Al Al Ti Al Al Al Ti Al Al Al Ti Al Al Al Ti Al Al Al Ti Al Al Al Ti Al Al Al Ti Al Al Al Ti Al Al Al Ti Al Al Al Ti Al Al Al Ti Al Al Al Ti Al", "substrate_atoms": 72, "positions_from_the_learned_potential_A": [[-7.06, 3.9, 6.77], [-8.04, 2.19, 7.06], [-6.07, 0.4, 7.06], [-8.22, 4.77, 8.41], [-5.9, 3.01, 8.41], [-9.41, 1.29, 8.4], [-9.41, 3.89, 9.92], [-5.91, 0.43, 9.93], [-8.21, 2.17, 9.93], [-5.84, 3.02, 11.44], [-8.27, 4.77, 11.44], [-7.06, 1.3, 11.47], [-7.06, 3.91, 12.92], [-8.28, 2.19, 12.92], [-5.84, 0.44, 12.94], [-8.2, 4.78, 14.47], [-5.9, 3.04, 14.43], [-9.41, 1.31, 14.43], [-9.38, 3.93, 16.0], [-5.93, 0.49, 15.9], [-8.25, 2.19, 15.91], [-5.98, 3.13, 17.34], [-8.09, 4.78, 17.5], [-7.18, 1.43, 17.48], [-2.36, 3.9, 6.77], [-3.34, 2.19, 7.06], [-1.36, 0.4, 7.06], [-3.51, 4.77, 8.41], [-1.19, 3.01, 8.41], [-4.71, 1.29, 8.4], [-4.7, 3.89, 9.92], [-1.2, 0.43, 9.93], [-3.5, 2.17, 9.93], [-1.14, 3.02, 11.44], [-3.57, 4.77, 11.44], [-2.35, 1.3, 11.47], [-2.32, 3.89, 12.95], [-3.54, 2.19, 12.95], [-1.14, 0.42, 12.97], [-3.46, 4.8, 14.47], [-1.21, 3.0, 14.53], [-4.67, 1.33, 14.47], [-4.71, 3.93, 15.9], [-1.19, 0.4, 16.07], [-3.46, 2.19, 15.98], [-1.15, 2.94, 17.63], [-3.56, 4.82, 17.38], [-2.33, 1.26, 17.65], [-11.77, 3.9, 6.77], [-12.74, 2.19, 7.06], [-10.77, 0.4, 7.06], [-12.92, 4.77, 8.41], [-10.6, 3.01, 8.41], [-0.0, 1.29, 8.4], [-0.0, 3.89, 9.92], [-10.61, 0.43, 9.93], [-12.91, 2.17, 9.93], [-10.55, 3.02, 11.44], [-12.98, 4.77, 11.44], [-11.76, 1.3, 11.47], [-11.78, 3.88, 12.94], [-12.98, 2.16, 12.97], [-10.57, 0.41, 12.95], [-12.94, 4.73, 14.49], [-10.64, 3.03, 14.48], [-0.02, 1.27, 14.52], [-0.02, 3.85, 16.08], [-10.6, 0.42, 15.91], [-12.92, 2.11, 15.99], [-10.61, 3.0, 17.44], [-12.71, 4.64, 17.39], [-11.74, 1.27, 17.53], [-5.14, 2.75, 31.63], [-6.29, 0.48, 30.89], [-3.81, 4.52, 30.05], [-4.84, 1.97, 29.12], [-5.87, 4.62, 28.28], [-6.91, 2.09, 27.42], [-4.4, 0.86, 26.56], [-5.43, 3.51, 25.68], [-6.46, 0.96, 24.81], [-3.97, 4.9, 24.0], [-4.99, 2.36, 23.15], [-6.07, 4.96, 22.29], [-7.05, 2.35, 21.45], [-4.47, 1.18, 20.79], [-2.04, 0.02, 19.52], [-5.76, 0.8, 18.67], [-8.67, 1.45, 31.63], [-9.82, 4.37, 30.89], [-7.34, 3.22, 30.05], [-8.37, 0.67, 29.12], [-9.4, 3.32, 28.28], [-10.43, 0.8, 27.42], [-7.93, 4.75, 26.56], [-8.96, 2.22, 25.68], [-9.99, 4.86, 24.81], [-7.52, 3.57, 23.97], [-8.56, 1.0, 23.04], [-9.52, 3.7, 22.18], [-10.52, 1.18, 21.18], [-7.98, 4.99, 20.34], [-5.52, 3.7, 19.85], [-10.27, 0.44, 18.64], [-12.2, 0.15, 31.63], [-13.35, 3.07, 30.89], [-10.87, 1.93, 30.05], [-11.9, 4.57, 29.12], [-12.92, 2.02, 28.28], [-13.96, 4.69, 27.42], [-11.46, 3.45, 26.56], [-12.49, 0.92, 25.68], [-13.52, 3.56, 24.81], [-11.04, 2.3, 23.9], [-12.02, 5.0, 22.99], [-13.01, 2.62, 22.02], [-0.13, 0.32, 21.52], [-11.23, 3.7, 20.1], [-8.37, 2.36, 19.07], [-13.73, 4.05, 19.57], [-1.61, 4.05, 31.63], [-2.76, 1.77, 30.89], [-0.28, 0.63, 30.05], [-1.31, 3.27, 29.12], [-2.34, 0.73, 28.28], [-3.38, 3.39, 27.42], [-0.87, 2.16, 26.56], [-1.9, 4.81, 25.68], [-2.93, 2.26, 24.81], [-0.38, 1.07, 24.01], [-1.41, 3.71, 23.09], [-2.48, 1.14, 22.37], [-3.48, 3.82, 21.5], [-1.31, 2.51, 20.46], [-12.83, 1.5, 19.32], [-3.51, 2.52, 18.75]], "relaxed_positions_A": [[-7.06, 3.9, 6.77], [-8.04, 2.19, 7.06], [-6.07, 0.4, 7.06], [-8.22, 4.77, 8.41], [-5.9, 3.01, 8.41], [-9.41, 1.29, 8.4], [-9.41, 3.89, 9.92], [-5.91, 0.43, 9.93], [-8.21, 2.17, 9.93], [-5.84, 3.02, 11.44], [-8.27, 4.77, 11.44], [-7.06, 1.3, 11.47], [-7.06, 3.91, 12.92], [-8.28, 2.19, 12.93], [-5.85, 0.43, 12.93], [-8.2, 4.78, 14.47], [-5.91, 3.03, 14.45], [-9.42, 1.31, 14.45], [-9.38, 3.92, 15.99], [-5.93, 0.49, 15.9], [-8.25, 2.2, 15.93], [-6.0, 3.17, 17.36], [-8.11, 4.8, 17.49], [-7.16, 1.44, 17.5], [-2.36, 3.9, 6.77], [-3.34, 2.19, 7.06], [-1.36, 0.4, 7.06], [-3.51, 4.77, 8.41], [-1.19, 3.01, 8.41], [-4.71, 1.29, 8.4], [-4.7, 3.89, 9.92], [-1.2, 0.43, 9.93], [-3.5, 2.17, 9.93], [-1.14, 3.02, 11.44], [-3.57, 4.77, 11.44], [-2.35, 1.3, 11.47], [-2.34, 3.89, 12.94], [-3.54, 2.19, 12.94], [-1.15, 0.41, 12.96], [-3.46, 4.82, 14.49], [-1.22, 3.0, 14.53], [-4.67, 1.33, 14.46], [-4.72, 3.94, 15.9], [-1.2, 0.4, 16.06], [-3.47, 2.21, 15.98], [-1.14, 2.94, 17.61], [-3.55, 4.81, 17.4], [-2.36, 1.26, 17.66], [-11.77, 3.9, 6.77], [-12.74, 2.19, 7.06], [-10.77, 0.4, 7.06], [-12.92, 4.77, 8.41], [-10.6, 3.01, 8.41], [-0.0, 1.29, 8.4], [-0.0, 3.89, 9.92], [-10.61, 0.43, 9.93], [-12.91, 2.17, 9.93], [-10.55, 3.02, 11.44], [-12.98, 4.77, 11.44], [-11.76, 1.3, 11.47], [-11.78, 3.88, 12.93], [-12.96, 2.15, 12.98], [-10.57, 0.41, 12.95], [-12.93, 4.74, 14.5], [-10.63, 3.02, 14.5], [-0.03, 1.27, 14.51], [-0.03, 3.85, 16.05], [-10.58, 0.43, 15.95], [-12.94, 2.1, 16.01], [-10.59, 3.0, 17.48], [-12.71, 4.63, 17.35], [-11.76, 1.28, 17.57], [-5.14, 2.72, 31.71], [-6.28, 0.45, 30.97], [-3.81, 4.49, 30.14], [-4.83, 1.94, 29.2], [-5.86, 4.59, 28.36], [-6.9, 2.06, 27.5], [-4.4, 0.83, 26.64], [-5.42, 3.48, 25.76], [-6.45, 0.93, 24.9], [-3.97, 4.88, 24.07], [-4.99, 2.34, 23.21], [-6.07, 4.94, 22.34], [-7.05, 2.36, 21.46], [-4.49, 1.18, 20.83], [-2.11, 0.01, 19.6], [-5.74, 0.81, 18.68], [-8.67, 1.42, 31.71], [-9.81, 4.34, 30.97], [-7.34, 3.19, 30.14], [-8.36, 0.64, 29.2], [-9.39, 3.29, 28.36], [-10.43, 0.76, 27.5], [-7.92, 4.72, 26.64], [-8.95, 2.19, 25.76], [-9.98, 4.83, 24.9], [-7.51, 3.55, 24.04], [-8.55, 0.99, 23.11], [-9.51, 3.7, 22.25], [-10.55, 1.19, 21.24], [-7.98, 5.02, 20.39], [-5.51, 3.72, 19.87], [-10.29, 0.43, 18.7], [-12.19, 0.12, 31.71], [-13.34, 3.04, 30.97], [-10.86, 1.9, 30.14], [-11.89, 4.54, 29.2], [-12.92, 1.99, 28.36], [-13.96, 4.66, 27.5], [-11.45, 3.42, 26.64], [-12.48, 0.89, 25.76], [-13.51, 3.53, 24.9], [-11.04, 2.29, 23.97], [-12.01, 4.97, 23.09], [-13.02, 2.63, 22.07], [-0.11, 0.3, 21.56], [-11.28, 3.72, 20.18], [-8.38, 2.39, 19.08], [-13.78, 4.14, 19.53], [-1.61, 4.02, 31.71], [-2.75, 1.74, 30.97], [-0.28, 0.6, 30.14], [-1.3, 3.24, 29.2], [-2.33, 0.7, 28.36], [-3.37, 3.36, 27.5], [-0.87, 2.12, 26.64], [-1.89, 4.78, 25.76], [-2.92, 2.23, 24.9], [-0.38, 1.04, 24.07], [-1.42, 3.69, 23.15], [-2.48, 1.13, 22.41], [-3.51, 3.81, 21.54], [-1.28, 2.55, 20.52], [-12.86, 1.56, 19.33], [-3.47, 2.55, 18.82]], "largest_force_eV_per_A": 0.054}, "run_times": ["structure search with the learned potential PET-MAD and D3 (136 atoms): 312 s on 16 vCPUs (AMD EPYC).", "r²SCAN+rVV10 relaxation of a slab in our DFT code, 7 runs (64 to 136 atoms): 41 to 392 s each on 16 vCPUs (AMD EPYC, Intel Xeon).", "r²SCAN+rVV10 single point of a slab in our DFT code, 7 runs (64 to 136 atoms): 28 to 139 s each on 16 vCPUs (AMD EPYC, Intel Xeon)."]}